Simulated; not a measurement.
{"formula": "K4Na2SbAs", "space_group": "P-6m2", "property": "orbital make-up of the electronic states", "method": {"name": "r²SCAN+rVV10, with Löwdin's projections of the states", "program": "our DFT code", "known_error": "In our tests on 61 crystals, our DFT code and VASP agreed within 0.05 eV on a centre and 1 point on a share nine times in ten, but another choice of orbitals often changes a share by 10 to 60% of itself, and typically moves a centre by 0.1 eV, or by 0.3 for an early metal's d and 0.7 for a metal's p."}, "notes": ["Our DFT code projects the states on free atoms' orbitals, made orthogonal by Löwdin's method, and our own script averages over energy, so counts and shares are approximate.", "A shell's centre is the mean energy of the middle 80% of its filled states, over all its element's atoms, and its marks are the means around their 10% and 90% points. Its count includes its share of the bonds, so a formally empty shell has one too.", "Energies are from the valence-band top, and states are counted down to −17 eV. A shell may have gaps between its marks, so its centre is a mean and needn't be a level. Weight in a distant band can pull a mark far out, and the centre too.", "The shares of the highest filled and the lowest empty state are means over any states that are degenerate with them. Those within 0.3 eV can differ, since a flatter band nearby can outweigh that state.", "These states are calculated without spin–orbit coupling, which would split Sb 5p.", "The remaining notes are on the crystal's structure and ground state.", "Without spin–orbit coupling, a narrow gap in r²SCAN+rVV10 of a compound of Sb, Te, Hg or Tl can be too wide as well as too narrow.", "With spin–orbit coupling a gap in r²SCAN+rVV10 is usually too narrow, so it needn't be nearer the real one than the gap without."], "caution": "Some of these results are doubtful; see the notes after them.", "values": {"filled_shells": {"K 3p": {"electrons_per_atom": 6.0, "centre_eV": -14.75, "lower_mark_eV": -15.0, "upper_mark_eV": -14.6}, "Sb 5s": {"electrons_per_atom": 1.7, "centre_eV": -7.51, "lower_mark_eV": -7.6, "upper_mark_eV": -7.3}, "Sb 5p": {"electrons_per_atom": 4.8, "centre_eV": -0.6, "lower_mark_eV": -1.3, "upper_mark_eV": -0.2}, "As 4s": {"electrons_per_atom": 1.8, "centre_eV": -8.68, "lower_mark_eV": -8.7, "upper_mark_eV": -8.6}, "As 4p": {"electrons_per_atom": 4.7, "centre_eV": -0.56, "lower_mark_eV": -1.3, "upper_mark_eV": -0.2}}, "shares_within_0.3_eV_of_the_valence_band_top_percent": {"Sb 5p": 49, "As 4p": 44, "the rest": 7}, "shares_within_0.3_eV_of_the_conduction_band_bottom_percent": {"As 4s": 12, "Sb 5s": 9, "As 4p": 7, "Sb 5p": 6, "the rest": 67}, "shares_of_the_highest_filled_state_percent": {"Sb 5p": 80, "As 4p": 16, "the rest": 4}, "shares_of_the_lowest_empty_state_percent": {"As 4s": 14, "Sb 5s": 11, "the rest": 75}}, "structure": {"cell": {"a": 5.449, "c": 10.658}, "sites": [["K", "2g", 0, 0, 0.3415], ["K", "2h", "1/3", "2/3", 0.1716], ["Na", "1e", "2/3", "1/3", 0], ["Na", "1f", "2/3", "1/3", 0.5], ["Sb", "1a", 0, 0, 0], ["As", "1d", "1/3", "2/3", 0.5]], "relaxed_in": "r²SCAN+rVV10", "starting_structure": "a calculated one from the Open Quantum Materials Database"}, "ground_state": {"method": "r²SCAN+rVV10", "program": "our DFT code", "energy_above_hull_meV_per_atom": 7, "magnetic_order": "none"}, "notes_on_the_results": {"notes": ["The highest energy at which K 3p holds most of the states is −14.49 eV, and the next band begins 5.70 eV above that.", "The rest of the states lies in shells that aren't named, such as most elements' outer s, or in no orbital, as between the atoms. At the conduction-band bottom it is so large that the named shells are a poor description. Most metals' empty p shells aren't projected on, so their neighbours' counts and shares take in part of that weight."]}, "run_times": {"this_property": ["Our DFT code, r²SCAN+rVV10 single point with density of states (8 atoms, 108 k-points, 864-point k-mesh for the density of states): 21 s on 16 vCPUs (Intel Xeon)."]}}